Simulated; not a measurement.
{"formula": "Cu2MnSiSe4", "space_group": "Pmn2_1", "property": "Bader charges", "method": {"name": "r²SCAN, with Bader's analysis of the density", "program": "our DFT code", "known_error": "In our tests on over 100 crystals, our DFT code's and VASP's mean charges of an element differed by 0.01 e in the median, and by about 0.3 e at most, in perchlorates, where our DFT code's match a calculation with all the electrons."}, "notes": ["A Bader charge is not an oxidation state: in a salt it's usually smaller, and in an alloy it also counts how the atoms share the space.", "Our own script averages the atoms' charges, and gives any maximum of the density on a bond between two like atoms of a non-metal or metalloid to those atoms.", "The remaining notes are on the crystal's structure and ground state.", "r²SCAN can choose the wrong magnetic order, or give one to a crystal that really has none."], "caution": "The crystal's structure or ground state is in some doubt; see the notes after the results.", "values": {"mean_charges_e": {"Cu": 0.42, "Mn": 1.13, "Si": 2.11, "Se": -1.02}, "mean_basin_volumes_Å3": {"Cu": 15.2, "Mn": 15.2, "Si": 9.2, "Se": 29.7}}, "structure": {"cell": {"a": 7.906, "b": 6.755, "c": 6.498}, "sites": [["Cu", "4b", 0.2521, 0.1765, 0], ["Mn", "2a", 0, 0.6544, 0.0099], ["Si", "2a", 0, 0.3257, 0.5094], ["Se", "2a", 0, 0.3085, 0.1552], ["Se", "2a", 0, 0.6488, 0.6181], ["Se", "4b", 0.2343, 0.161, 0.6314]], "relaxed_in": "r²SCAN", "starting_structure": "a calculated one from the Materials Project"}, "ground_state": {"method": "r²SCAN", "program": "our DFT code", "energy_above_hull_meV_per_atom": 3, "magnetic_order": "antiferromagnetic"}, "notes_on_the_results": {"notes": ["The remaining notes are on the crystal's structure and ground state.", "Without a U, the gap in r²SCAN of a compound with moments on an open d shell can be several times too narrow."]}, "run_times": {"this_property": ["Our DFT code, r²SCAN single point with Bader charges (32 atoms, 54 k-points, spin-polarised): 2.7 min on 16 vCPUs (AMD EPYC)."]}}